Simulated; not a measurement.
{"property": "capture of carriers at a defect's level", "host": "silicon", "formula": "Si", "space_group": "Fd-3m", "defect": "an interstitial Zr", "symbol": "Zr_i", "level": "(+1/0)", "series": ["Capture at the levels of Zr_i in silicon", "Capture at the (+1/0) level of Zr_i in silicon, alone and with a neighbouring defect", "Capture at the (+1/0) level of interstitials in silicon", "Capture at the (+1/0) level of interstitial Zr, in several hosts"], "method": "Every value is calculated by DFT, and not measured, in our plane-wave PAW DFT code. Each is under its method's name: the screened hybrid HSE06; DD-r²SCAN, which is r²SCAN with a share of 1/ε∞ = 0.089 of unscreened exact exchange; the middle-range hybrid HISS; or plain r²SCAN, whose gap is too narrow. The cell has 216 sites, on r²SCAN's lattice, with a shifted 2×2×2 k-mesh and smooth cutoffs centred on 300 eV (HSE06, DD-r²SCAN, HISS and r²SCAN). Each charge's start came from a search of many sites, shapes and spins in r²SCAN and HSE06. HSE06 relaxed those starts. To find two states that a downhill path joins, one charge's structure is then given the other charge and relaxed. Each method relaxed both states at those spins, and followed each along the line through the minima, with closed shells kept unpolarised. Lower electronic states were searched for at both minima's structures, and not at the other points. The points take a looser SCF tolerance than the default, which moved a test's energy by under 0.2 meV. Where the carrier leaves its orbital on the defect, the difference of the two curves is extended as a straight line. Levels have Kumagai and Oba's correction (Phys. Rev. B 89, 195205), and count from that method's own band edges. Cross-sections follow Alkauskas, Yan and Van de Walle (Phys. Rev. B 90, 075202), on each method's anharmonic curves. All take HSE06's electron–phonon coupling with the bands within 26 meV of the edge, uncorrected for the cell's charge, and a point charge's Sommerfeld factor at HSE06's harmonic mean mass. That analysis is by our own code. There is no spin–orbit coupling, dispersion term, vibrational entropy or narrowing of the gap by vibrations.", "lab_check": {"result": "This kind missed most of the marks that were set before it was compared with measurements. Only its levels passed. The figures are HSE06's, mostly for Si, Ge and GaN, and no gate oxide or silicon nitride was checked.", "levels": "Passed in HSE06 and DD-r²SCAN, and missed in the other two. 55 of 57 were found, and missed by 0.13 eV on average (10% of the gap), and by up to 0.67. DD-r²SCAN's missed by 0.13, HISS's by 0.18 and r²SCAN's by 0.28. Differences within a host missed by 0.14 eV, which is 90% of their mean size, though those over 0.2 eV had the right sign in 93% of pairs. The only three in oxides (Ga₂O₃ and ZnO) were all about 0.4 eV too shallow (34 to 71% of their depth). HSE06's gaps of GaN and AlN are 8% too narrow, and the other hybrids' 5 to 16% too wide. Oxides' gaps may be further off.", "relaxation_energies": "Missed. 20 were too large by 0.17 eV on average (53% of the measured mean), as an offset and not a factor, and the other hybrids' were larger still. In GaN about 0.07 eV of that comes from how the measured ones are defined. Changes within a host were good to 28%, and those over 0.1 eV had the right sign in 96% of pairs. Ten phonon energies were 37% too low, largely as they leave out the ions beyond the cell.", "light": "Missed. All 16 energies were too low, by 0.45 eV on average (17%; DD-r²SCAN's missed by 12% and HISS's by 11%) and by up to 1.3 in ZnO, though changes over 0.2 eV within a host all had the right sign. Ten widths in GaN were within 11% on average, but their order was unreliable.", "cross_sections": "Missed badly. 30 of 44 got a value. The 16 that release under three times their relaxation energy were off by a median factor of 10, and by up to 10⁵. The other 14 were off by a median factor of about 6,000, and by up to 10¹⁰ or more, nearly all too low, as were all 7 at attractive centres.", "barriers": "Missed. The cross-sections' own had a value for only 11, which missed by 0.02 eV on average, or as much as their size. Of the 16 classical barriers on the curves, 8 were under 0.1 eV, and the rest were 0.12 to 2.3 eV. So a high barrier or a small cross-section here doesn't show that the real capture is slow."}, "known_error": "A random sample, of 69 levels of 25 defects, was repeated in HSE06 in a cell about twice as large, at one k-point. In gaps over 2 eV the levels moved by 0.3% of the gap on average, the relaxation energies by 1.5% of their mean and the barriers by 5% of theirs. In narrower gaps those were 1.3%, 7% and 27%, the last mostly in a few cases. Cross-sections typically moved under twofold, but at worst by over 10⁵ (in Ge). By the later, fuller set of those repeats, about one in nine distances between the minima, and one in seven Huang–Rhys factors, moved by 10% or more. Searching 26 crossings in all coordinates changed their barriers by about 20% of their mean, and lowered 5 by over 0.1 eV. In a small cell, VASP's HSE06 repeated 172 sums of the two relaxation energies to 0.3% of their mean in the wider gaps, and to 0.5% in the narrower. In one more it ended in another electronic state, and was 55% higher. A barrier that rests on an extended curve is rough. Searching 47 defects again, with three times the random moves, found a state that was over 0.1 eV lower at 5 of their 154 stable charges (3%), all in oxides.", "definitions": "Q is the mass-weighted distance along the straight line from the higher charge's minimum (x = 0) to the lower's (x = 1). A charge's relaxation energy is its energy at the other's structure above its own minimum. Its phonon energy is from the cell's curvature along Q about that minimum, and its Huang–Rhys factor counts the phonons in its relaxation. A barrier on the curves is the least classical energy at which the two states meet, with the carrier at its band's edge. Tunnelling or a crossing off the line can make a real activation energy far lower, and a repulsive centre's field adds to it. Marcus's is (released − λ)²/4λ, for the mean relaxation energy λ, where the two are within twofold. A capture is inverted if it releases more than the final charge's relaxation energy. Light's energies are vertical ones, between the level and that band's edge. They're given where they lie in the gap and both charges keep the carrier on the defect, and don't show that it glows. A width is at half height, for a Gaussian. It takes one vibration along the line for all those in the cell, and so is narrower than they would give wherever soft and stiff ones both take part. A cross-section is for direct capture by many phonons alone, into one final structure, and is the coefficient over √(3kT/m), with the density-of-states mass. It leaves out capture through excited or hydrogen-like states, other vibrations, Auger capture and light, so a real one can be far larger. The carrier is taken to be in its band, though many oxides trap holes by themselves. A host's atom between the sites, with an empty site beside it, has sometimes just swung aside by about 1 Å, with its bonds whole. A small v is a vacancy.", "notes_with_values_in_HSE06_unless_they_name_another_method": ["Some of these results are doubtful; see the notes after them."], "band_gap_eV": {"HSE06": 1.14, "DD-r²SCAN": 1.15, "HISS": 1.42, "r²SCAN": 0.77}, "level_above_valence_band_eV": {"HSE06": 0.86, "DD-r²SCAN": 0.83, "HISS": 1.14, "r²SCAN": 0.56}, "distance_between_the_minima_u½Å": {"HSE06": 0.8, "DD-r²SCAN": 0.76, "HISS": 0.8, "r²SCAN": 0.71}, "longest_move_of_an_atom_Å": {"HSE06": 0.04, "DD-r²SCAN": 0.04, "HISS": 0.04, "r²SCAN": 0.04}, "states": [{"charge": 1, "net_spin_μB": 3, "structure_in_HSE06": "One Zr lies between the sites, with 10 Si at 2.52 to 2.81 Å.", "relaxation_energy_eV": {"HSE06": 0.06, "DD-r²SCAN": 0.06, "HISS": 0.07, "r²SCAN": 0.05}, "phonon_energy_meV": {"HSE06": 28, "DD-r²SCAN": 29, "HISS": 29, "r²SCAN": 28}, "Huang_Rhys_factor": {"HSE06": 2.2, "DD-r²SCAN": 2.1, "HISS": 2.3, "r²SCAN": 1.7}}, {"charge": 0, "net_spin_μB": 2, "structure_in_HSE06": "One Zr lies between the sites, with 10 Si at 2.47 to 2.82 Å.", "relaxation_energy_eV": {"HSE06": 0.06, "DD-r²SCAN": 0.05, "HISS": 0.06, "r²SCAN": 0.04}, "phonon_energy_meV": {"HSE06": 28, "DD-r²SCAN": 29, "HISS": 29, "r²SCAN": 28}, "Huang_Rhys_factor": {"HSE06": 2.0, "DD-r²SCAN": 1.9, "HISS": 2.1, "r²SCAN": 1.6}}], "electron_capture": {"reaction": "Zr_i(+1) + e⁻ → Zr_i(0)", "centre": "attractive", "energy_released_eV": {"HSE06": 0.28, "DD-r²SCAN": 0.32, "HISS": 0.28, "r²SCAN": 0.21}, "barrier_rests_on_an_extended_curve_in": "HSE06, DD-r²SCAN, HISS and r²SCAN", "barrier_on_the_curves_eV": {"HSE06": 0.22, "DD-r²SCAN": 0.32, "HISS": 0.19, "r²SCAN": 0.17}, "Marcus's_barrier_eV": {"HSE06": 0.2, "DD-r²SCAN": 0.3, "HISS": 0.17, "r²SCAN": 0.15}, "emitted_light_eV": {"HSE06": 0.22, "DD-r²SCAN": 0.26, "HISS": 0.21, "r²SCAN": 0.17}, "its_width_at_0_K_eV": {"HSE06": 0.09, "DD-r²SCAN": 0.09, "HISS": 0.09, "r²SCAN": 0.08}, "absorbed_light_that_frees_the_carrier_eV": {"HSE06": 0.34, "DD-r²SCAN": 0.37, "HISS": 0.34, "r²SCAN": 0.26}, "doubts_on_the_cross_section": "In HSE06 the capture releases over three times its relaxation energy, where one vibration gives far too little, and other routes usually take over. An attractive centre often captures much faster through its hydrogen-like states.", "direct_multiphonon_cross_section_at_300_K_cm²": {"HSE06": 4.2e-15, "DD-r²SCAN": 6.2e-16, "HISS": 7.4e-15, "r²SCAN": 1.5e-14}, "its_range_among_the_hybrids_in_decades": 1.1, "in_HSE06": {"coupling_eV_per_u½Å": 0.055, "coupling_taken_at": "Zr_i(0)", "Sommerfeld_factor_at_300_K": 7.4, "coefficient_at_300_K_cm³_per_s": 8.7e-08, "cross_section_cm²": {"150 K": 1.7e-15, "450 K": 8.9e-15}, "its_activation_energy_near_300_K_eV": 0.05}}, "hole_capture": {"reaction": "Zr_i(0) + h⁺ → Zr_i(+1)", "centre": "neutral", "energy_released_eV": {"HSE06": 0.86, "DD-r²SCAN": 0.83, "HISS": 1.14, "r²SCAN": 0.56}, "barrier_on_the_curves_eV": {"HSE06": 2.31, "DD-r²SCAN": 2.3, "HISS": "over 2.5", "r²SCAN": 1.09}, "Marcus's_barrier_eV": {"HSE06": "over 2.5", "DD-r²SCAN": "over 2.5", "HISS": "over 2.5", "r²SCAN": 1.42}, "emitted_light_eV": {"HSE06": 0.8, "DD-r²SCAN": 0.77, "HISS": 1.08, "r²SCAN": 0.51}, "its_width_at_0_K_eV": {"HSE06": 0.1, "DD-r²SCAN": 0.1, "HISS": 0.11, "r²SCAN": 0.09}, "absorbed_light_that_frees_the_carrier_eV": {"HSE06": 0.92, "DD-r²SCAN": 0.89, "HISS": 1.2, "r²SCAN": 0.61}, "doubts_on_the_cross_section": "In HSE06 the capture releases over three times its relaxation energy, where one vibration gives far too little, and other routes usually take over.", "direct_multiphonon_cross_section_at_300_K_cm²": {"HSE06": "under 1e-24", "DD-r²SCAN": "under 1e-24", "HISS": "under 1e-24", "r²SCAN": 1e-24}, "in_HSE06": {"coupling_eV_per_u½Å": 0.0018, "coupling_taken_at": "Zr_i(+1)", "Sommerfeld_factor_at_300_K": 1.0}}, "agreement_between_methods": {"the_level_lies": {"in the gap's upper half": "HSE06, DD-r²SCAN, HISS and r²SCAN"}, "the_lower_barrier_on_the_curves_is": {"the electron's": "HSE06, DD-r²SCAN, HISS and r²SCAN"}, "the_electron's_capture_is": {"inverted": "HSE06, DD-r²SCAN, HISS and r²SCAN"}, "the_hole's_capture_is": {"inverted": "HSE06, DD-r²SCAN, HISS and r²SCAN"}, "range_of_λ_among_the_hybrids_as_percent_of_its_mean": 14}, "atoms_in_HSE06": {"orbital_that_takes_the_carrier": "By Löwdin's projections at x = 0.5 and one k-point, which can make like atoms differ, it has 30% on Zr1 (mostly d), 8% on Si7 (mostly p), 8% on Si10 (mostly p) and 8% on Si6 (mostly p), and 9% on the half of the atoms that is furthest from the defect.", "bonds_and_near_distances_that_change_most_Å_from_+1_to_0": ["Si4–Zr1 2.525 → 2.474", "Si6–Si1 2.465 → 2.416", "Si7–Si2 2.465 → 2.416", "Si10–Si3 2.464 → 2.416", "Si9–Zr1 2.808 → 2.781", "Si8–Zr1 2.808 → 2.781"], "columns": "atom | place at x = 0, in Å from the defect's middle | move to x = 1, in Å | moments at x = 0 and 1, in μB", "nearest_atoms": ["Zr1 | 0.00 0.00 0.00 | -0.01 0.01 0.01 | 0.94 0.60", "Si1 | 1.46 -1.46 1.46 | -0.02 0.02 0.03 | 0.10 0.07", "Si2 | 1.46 1.46 -1.46 | -0.02 0.03 0.02 | 0.10 0.07", "Si3 | -1.46 -1.46 -1.46 | -0.03 0.02 0.02 | 0.10 0.07", "Si4 | -1.46 1.46 1.46 | 0.02 -0.02 -0.02 | 0.10 0.06", "Si5 | 2.81 0.00 0.00 | -0.04 -0.01 -0.01 | 0.13 0.11", "Si6 | 0.00 0.00 2.81 | 0.02 -0.02 0.03 | 0.13 0.06", "Si7 | 0.00 2.81 0.00 | 0.02 0.03 -0.02 | 0.13 0.06", "Si8 | 0.00 0.00 -2.81 | 0.01 -0.01 0.04 | 0.13 0.11", "Si9 | 0.00 -2.81 0.00 | 0.01 0.04 -0.01 | 0.13 0.11", "Si10 | -2.81 0.00 0.00 | -0.03 -0.02 -0.02 | 0.13 0.06"]}, "curves_in_HSE06": {"columns": "x | Q in u½Å | the cell's energy in eV above its own minimum, of Zr_i(+1) | of Zr_i(0). Brackets mark a point that the curve leaves out, as one charge's electrons are changing their state there or before it, and a dash one that wasn't obtained.", "points": ["-7.46 | -5.96 | 2.591 | –", "-5.25 | -4.20 | 1.371 | –", "-3.27 | -2.62 | 0.573 | –", "-1.51 | -1.20 | 0.130 | (0.150)", "0.00 | 0.00 | 0.000 | 0.058", "0.25 | 0.20 | 0.004 | 0.033", "0.50 | 0.40 | 0.015 | 0.015", "0.75 | 0.60 | 0.035 | 0.004", "1.00 | 0.80 | 0.063 | 0.000", "2.53 | 2.02 | 0.426 | 0.154", "3.97 | 3.18 | 1.114 | 0.626", "5.34 | 4.27 | 2.123 | 1.424", "6.71 | 5.37 | 3.533 | 2.626"]}, "host_crystal": {"primitive_cell_Å": ["0.0000 2.7221 -2.7221", "-2.7221 -2.7221 0.0000", "0.0000 2.7221 2.7221"], "supercell_matrix": [[-3, -6, -3], [-3, 0, 3], [-3, 0, -3]], "nearest_image_Å": 16.3, "means_over_directions_in_HSE06": {"optical_permittivity": 11.22, "static_permittivity": 11.2}, "masses_of_one_band_and_valley_in_HSE06": {"electron": {"density_of_states": 0.32, "harmonic_mean": 0.26}, "hole": {"density_of_states": 0.57, "harmonic_mean": 0.22}}}, "notes_on_the_results": {"notes_with_values_in_HSE06_unless_they_name_another_method": ["Zr_i(0) has parallel spins that are shared among several atoms, which a hybrid's single determinant may favour too much.", "In the search for starts Zr_i(0) had another spin within 0.1 eV, so its spin is undecided."]}, "run_times": ["HSE06 relaxation and search for lower electronic states in our DFT code, 3 runs (217 atoms): 37 to 65 s each on one H100.", "HSE06 in our DFT code: both charges' relaxations, the points of both curves, and the searches for lower electronic states (217 atoms): 382 s on one H100.", "HSE06 relaxation of the perfect supercell, and band edges in the primitive cell, in our DFT code (216 atoms): 23 s on one H200.", "HSE06 electron–phonon couplings with the band edges in our DFT code (217 atoms): 345 s on one H100.", "DD-r²SCAN in our DFT code: both charges' relaxations, the points of both curves, and the searches for lower electronic states (217 atoms): 466 s on one H100.", "DD-r²SCAN relaxation of the perfect supercell, and band edges in the primitive cell, in our DFT code (216 atoms): 19 s on one H200.", "HISS in our DFT code: both charges' relaxations, the points of both curves, and the searches for lower electronic states (217 atoms): 401 s on one H100.", "HISS relaxation of the perfect supercell, and band edges in the primitive cell, in our DFT code (216 atoms): 29 s on one H100.", "r²SCAN in our DFT code: both charges' relaxations, the points of both curves, and the searches for lower electronic states (217 atoms): 2,141 s on 32 vCPUs (AMD EPYC).", "r²SCAN relaxation of the perfect supercell, and band edges in the primitive cell, in our DFT code (216 atoms): 36 s on 32 vCPUs (AMD EPYC)."]}